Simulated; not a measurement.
{"formula": "SrMg2MnN4", "space_group": "Pmn2_1", "property": "plasma frequency and Fermi velocity", "method": {"name": "r²SCAN", "program": "The DFT code and BoltzTraP2 26.3.1", "known_error": "In our tests on 28 metals, its plasma frequencies missed the measured ones by 13% in the median and were mostly too high, most of all in the magnets Fe and FeSn, at 1.7 and 2.6 times the measured."}, "notes": ["BoltzTraP2 interpolated the bands from 425 irreducible k-points. The sums over the Fermi surface are at 300 K, without spin–orbit coupling. The plasma frequency is Drude's, unscreened. All electrons are taken to have one mean free path λ, which isn't calculated. Correlations that make electrons heavier are left out.", "These are the figures of the magnetic order that is given, and can change much with that order.", "The remaining notes are on the crystal's structure and ground state.", "r²SCAN can give a metal moments that are too large, or that the real one lacks, and can choose the wrong order."], "caution": "Some of these results are doubtful; see the notes after them.", "values": {"plasma_frequency_eV": 0.26, "rms_fermi_velocity_1e5_m_per_s": 0.76, "resistivity_times_mean_free_path_1e-16_ohm_m2": 616, "lowest_plasma_frequency_eV": 0.23, "highest_plasma_frequency_eV": 0.29, "resistivity_times_mean_free_path_along_best_axis_1e-16_ohm_m2": 557, "resistivity_times_mean_free_path_along_worst_axis_1e-16_ohm_m2": 729, "spin_polarisation_of_current_percent": 100}, "structure": {"cell": {"a": 7.287, "b": 5.54, "c": 5.372}, "sites": [["Sr", "2a", 0, 0.1647, 0], ["Mg", "4b", 0.2437, 0.3283, 0.4863], ["Mn", "2a", 0, 0.8014, 0.4755], ["N", "2a", 0, 0.1184, 0.5119], ["N", "2a", 0, 0.7398, 0.1586], ["N", "4b", 0.191, 0.6754, 0.6105]], "relaxed_in": "r²SCAN", "starting_structure": "a calculated one from the Alexandria database"}, "ground_state": {"method": "r²SCAN", "program": "dft", "energy_above_hull_meV_per_atom": 137, "magnetic_order": "ferromagnetic", "kind_of_order_is_decided_in_this_method": false}, "notes_on_the_results": {"notes": ["The plasma frequency is 0.29 eV along b, 0.26 along c and 0.23 along a, with a root mean square of 0.26.", "The resistivity times λ is 557 × 10⁻¹⁶ Ω m² along b, 588 along c and 729 along a, with a harmonic mean of 616.", "The mean plasma frequency is 0.26 eV for the majority spin and 0.00 eV for the minority spin, which add in squares. In these sums the two spins have 0.06 and 0.00 states per eV and atom. With one relaxation time, the current's spin polarisation is 100%, in favour of the majority spin.", "In this method it has few carriers, whose number rests on a slight overlap of the bands, so these figures are only rough.", "The remaining notes are on the crystal's structure and ground state.", "The magnetic order is undecided, since the lowest states are too close to rank with confidence.", "The gap depends on the order: in r²SCAN and on the same k-points, another state, with opposed spins and no net moment, has a gap of 0.22 eV.", "The ground state's bands, in r²SCAN, touch or overlap only slightly, and that functional can close a real gap."]}, "run_times": {"this_property": ["r²SCAN single point with band energies, 5 runs (16 atoms, 512 k-points, spin-polarised): from 40 s (bands at 72 k-points) to 3.2 min (bands at 320 k-points) on 16 vCPUs, summing to 6.6 min.", "BoltzTraP2, band interpolation and Boltzmann transport, 3 runs (16 atoms, 4 bands): from 2 s (72 irreducible k-points) to 3 s (425 irreducible k-points) on 4 vCPUs (AMD EPYC), summing to 8 s.", "Together these used 1.8 vCPU-hours."]}}